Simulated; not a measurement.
{"formula": "SrGa4O7", "space_group": "Pmn2_1", "property": "Pockels effect", "method": {"name": "r²SCAN perturbation theory for χ⁽²⁾, the Raman tensors, the Born charges and the vibrations at Γ, in a clamped cell at 0 K and at low optical frequency", "program": "The DFT code, with our own scripts for combining those by Veithen, Gonze and Ghosez's formula", "known_error": "In our tests on ten bulk crystals with gaps over 1.5 eV in r²SCAN, a main entry was typically 16% from the measured one and 0.6 to 1.3 times it, but three or four times off against films of AlN and GaN, and other entries were rougher."}, "notes": ["r is in Voigt's notation, with x, y and z along a, b and c. Symmetry gives the entries that aren't listed, and all change sign in the inverted crystal.", "Each largest value is over all polarisations of the light and directions of the field. The field's sense, which isn't given, is the one that makes r positive, and its parts' signs follow that.", "A field E changes the refractive index n by −n³rE/2.", "The remaining notes are on the crystal's structure and ground state.", "The gap in r²SCAN is typically 20 to 30% too narrow, by our tests."], "structure": {"cell": {"a": 13.11, "b": 5.213, "c": 4.961}, "sites": [["Sr", "2a", 0, 0.1319, 0], ["Ga", "4b", 0.1172, 0.6696, 0.4585], ["Ga", "4b", 0.2486, 0.1816, 0.4442], ["O", "2a", 0, 0.8133, 0.3396], ["O", "4b", 0.1253, 0.7394, 0.8201], ["O", "4b", 0.1277, 0.3323, 0.3628], ["O", "4b", 0.2316, 0.8429, 0.317]], "relaxed_in": "r²SCAN", "starting_structure": "a calculated one from the Alexandria database"}, "values": {"largest_r_pm_per_V": 2.39, "largest_n3r_pm_per_V": 13.5, "largest_n3r_over_the_permittivity_along_the_field_pm_per_V": 1.17, "of_the_largest_r": {"light_polarised": "at θ = 50° from z and φ = 0° from x", "field": "at θ = 37° from z and φ = 0° from x", "electrons_part_pm_per_V": 0.34, "ions_part_pm_per_V": 2.05, "clamped_permittivity_along_the_field": 11.5, "vibrations_that_give_most": [{"frequency_cm-1": 93, "part_pm_per_V": 1.05, "kinetic_energy": "39% on Sr, 39% on Ga and 21% on O"}, {"frequency_cm-1": 82, "part_pm_per_V": 0.64, "kinetic_energy": "72% on Sr, 16% on Ga and 12% on O"}, {"frequency_cm-1": 521, "part_pm_per_V": 0.57, "kinetic_energy": "79% on O and 21% on Ga"}]}, "r_pm_per_V": {"r13": 2.07, "r33": 1.65, "r51": 1.47, "r23": 0.93, "r42": 0.23}, "electrons_parts_pm_per_V": {"r13": 0.36, "r33": -0.12, "r51": 0.36, "r23": -0.08, "r42": -0.08}, "ions_parts_pm_per_V": {"r13": 1.72, "r33": 1.77, "r51": 1.11, "r23": 1.01, "r42": 0.31}, "refractive_indices_for_light_polarised": {"along a": 1.778, "along b": 1.773, "along c": 1.782}}, "ground_state": {"method": "r²SCAN", "program": "dft", "energy_above_hull_meV_per_atom": 67, "magnetic_order": "none"}, "notes_on_the_results": {"notes": ["The electrons' response keeps r²SCAN's own gap, which is about 3.4 eV on its k-mesh, though a mesh can miss the band edges. The cell is clamped, as above its acoustic resonances, so the part that a piezoelectric strain adds is left out.", "The product n³r is largest for about the same light and field as r.", "The ratio of n³r to the clamped permittivity along the field is largest for about the same light and field as r.", "The remaining notes are on the crystal's structure and ground state.", "Another structure of this formula, a measured one (COD 2002229) in space group C2/c, lies 63 meV per atom below the crystal."]}, "run_times": {"this_property": ["r²SCAN DFPT Raman tensors and χ⁽²⁾ with their ground state (24 atoms, 24 k-points, 50-point k-mesh for the density and further k-points of its own for the field's response): 3.6 min on 16 vCPUs (Intel Xeon).", "r²SCAN DFPT Γ-point phonons, permittivity and Born charges with their ground state (24 atoms, 32 k-points, further k-points of its own for the field's response): 85 s on 16 vCPUs (AMD EPYC).", "Together these used 80 vCPU-minutes."]}}